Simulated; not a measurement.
{"formula": "TiRuSi", "space_group": "Pnma", "property": "surface energy and work function", "of": {"face": "(1 0 1)", "termination": "Si, with Ti at 0.12 Å beneath it as cut"}, "method": {"name": "r²SCAN on a slab", "program": "dft", "known_error": "In our r²SCAN tests, work functions were 0.2 eV too low on average and up to 0.7 (37 faces of 16 crystals), and five elements' mean surface energies within 21% of measurement; compounds' are untested."}, "notes": ["The surface stress is rough: in our test on one face of a metal, it went from 0.8 to 1.9 N/m with the mesh and the thickness.", "The cut breaks 16.1 Ti–Ru (2.76 to 2.99 Å), 16.1 Ti–Si (2.70 to 2.77 Å), 16.1 Ti–Ti (3.17 to 3.38 Å) and 5.4 Ru–Si (2.41 Å) bonds per nm², for the two new faces together.", "The slab is bare and stoichiometric. A learned potential (PET-OMat) chose its cut and starting positions, from which r²SCAN relaxed it. A reconstruction may have been missed, and no other thickness was tried.", "The remaining notes are on the crystal's structure and ground state.", "The crystal lies 55 meV per atom above another structure of this formula, a measured one (COD 1523929) in space group Ima2.", "A real form can lie above another if it is made at high pressure or temperature. DFT can also misrank two forms, as r²SCAN puts rutile above anatase, and hcp Co above bcc."], "values": {"surface_energy_J_per_m2": 2.11, "work_function_eV": 4.01, "tensile_surface_stress_averaged_over_directions_N_per_m": 0.3, "outer_atoms_move_out_from_slab_middle_A": {"Si": 0.02}}, "structure": {"cell": {"a": 6.122, "b": 3.973, "c": 7.114}, "sites": [["Ti", "4c", 0.0086, 0.25, 0.1922], ["Ru", "4c", 0.163, 0.25, 0.5559], ["Si", "4c", 0.2775, 0.25, 0.8796]], "relaxed_in": "r²SCAN", "starting_structure": "a calculated one from the Materials Project", "slab": {"atoms": 36, "thickness_A": 13.9, "surface_cell": {"a": 3.97, "b": 9.39, "gamma": 90.0}}}, "ground_state": {"method": "r²SCAN", "program": "dft", "energy_above_hull_meV_per_atom": 55, "magnetic_order": "none"}, "run_times": {"this_property": ["The learned potential PET-OMat, first guess at the structure, which DFT may not use (12 atoms): 8 s on 4 vCPUs (AMD EPYC).", "The learned potential PET-OMat, screening and relaxations of candidate slabs, 3 runs (at most 112 atoms): from 45 s (1 face) to 3.4 min (13 faces) on 16 vCPUs (AMD EPYC), summing to 5.1 min.", "r²SCAN relaxation in a fixed cell, 3 runs (cell with vacuum): from 35 s (24 atoms, 60 k-points, 5 steps) to 51 s (36 atoms, 40 k-points, 6 steps) on 16 vCPUs (AMD EPYC), summing to 2.0 min.", "r²SCAN single point, 6 runs: from 17 s (12 atoms, 1,260 k-points) to 39 s (36 atoms, 84 k-points, cell with vacuum) on 16 vCPUs (AMD EPYC), summing to 2.5 min.", "Together these used 2.6 vCPU-hours.", "These runs were for 3 cuts of its faces together."]}}